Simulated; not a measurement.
{"formula": "SmMn4Al8", "space_group": "I4/mmm", "property": "altermagnetism and spin splitting", "method": {"name": "r²SCAN", "program": "our DFT code", "known_error": "Its classing of a given order agreed with a second analysis for all 137 antiferromagnets in our tests, so it is as sure as the calculated order and structure."}, "notes": ["The class leaves out the moments of the 4f electrons that are held in the core, and so holds only while those have no order of their own.", "The remaining notes are on the crystal's structure and ground state.", "Sm is calculated as trivalent, with its 4f electrons held in the core, so their moment and levels are left out. Its PAW file is pslibrary's, regenerated with an added f projector that was set by agreement with VASP.", "A non-collinear magnetic order, of which none was calculated, may be lower.", "r²SCAN can give a metal moments that are too large, or that the real one lacks, and can choose the wrong order."], "caution": "The crystal's structure or ground state is in some doubt; see the notes after the results.", "structure": {"cell": {"a": 8.939, "c": 5.104}, "sites": [["Sm", "2a", 0, 0, 0], ["Mn", "8f", 0.25, 0.25, 0.25], ["Al", "8i", 0.3434, 0, 0], ["Al", "8j", 0.2774, 0.5, 0]], "relaxed_in": "r²SCAN", "starting_structure": "a calculated one from the Materials Project"}, "values": {"is_altermagnet_without_4f_moments": false, "largest_spin_moment_within_a_sphere_without_4f_moments_μB": 2.81, "best_other_order_less_best_altermagnet_meV_per_magnetic_atom": -61}, "ground_state": {"method": "r²SCAN", "program": "our DFT code", "energy_above_hull_meV_per_atom": 0, "magnetic_order_without_4f_moments": "antiferromagnetic"}, "notes_on_the_results": {"notes": ["In the calculated order, spins are opposed in all of the Mn–Mn pairs at 2.55 Å. The real crystal's pattern can be another.", "It isn't an altermagnet, since a translation takes one spin's atoms to the other's, which makes the two spins' bands the same at every k-point. Of the orders that were searched, the best altermagnet lies 61 meV per Mn higher. That compares the best order of each sort on the structure and k-points of the search's rougher runs, and so leaves out what each gains by relaxing.", "The remaining notes are on the crystal's structure and ground state.", "Against the structure on which the magnetic orders were first compared, the lowest one's relaxation strains the crystal by up to 2.1%."]}}